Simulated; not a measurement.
{"formula": "HfZr3Bi2", "space_group": "Cmmm", "property": "orbital make-up of the electronic states", "method": {"name": "r²SCAN, with Löwdin's projections of the states", "program": "our DFT code", "known_error": "In our tests on 61 crystals, our DFT code and VASP agreed within 0.05 eV on a centre and 1 point on a share nine times in ten, but another choice of orbitals often changes a share by 10 to 60% of itself, and typically moves a centre by 0.1 eV, or by 0.3 for an early metal's d and 0.7 for a metal's p."}, "notes": ["Our DFT code projects the states on free atoms' orbitals, made orthogonal by Löwdin's method, and our own script averages over energy, so counts and shares are approximate.", "A shell's centre is the mean energy of the middle 80% of its filled states, over all its element's atoms, and its marks are the means around their 10% and 90% points. Its count includes its share of the bonds, so a formally empty shell has one too.", "Energies are from the Fermi level, and states are counted down to −17 eV. A shell may have gaps between its marks, so its centre is a mean and needn't be a level. Weight in a distant band can pull a mark far out, and the centre too.", "Densities of states are of both spins, and are converged to about 5%, except beside narrow peaks and in dips. Those at the Fermi level are averaged over about 0.1 eV, so beside a steep edge they take in its tail.", "The rest of the states lies in shells that aren't named, such as most elements' outer s, or in no orbital, as between the atoms. Most metals' empty p shells aren't projected on, so their neighbours' counts and shares take in part of that weight.", "These states are calculated without spin–orbit coupling, which would split Bi 6p and Hf 5d."], "values": {"filled_shells": {"Hf 5d": {"electrons_per_atom": 3.2, "centre_eV": -1.29, "lower_mark_eV": -4.0, "upper_mark_eV": -0.2}, "Zr 4d": {"electrons_per_atom": 3.2, "centre_eV": -1.73, "lower_mark_eV": -5.1, "upper_mark_eV": -0.3}, "Bi 6s": {"electrons_per_atom": 1.6, "centre_eV": -11.78, "lower_mark_eV": -12.5, "upper_mark_eV": -9.2}, "Bi 6p": {"electrons_per_atom": 3.5, "centre_eV": -3.61, "lower_mark_eV": -5.3, "upper_mark_eV": -1.7}}, "states_at_the_fermi_level_per_eV_per_atom": 0.7, "mean_states_per_eV_per_atom_in_ranges_from_the_fermi_level": {"−1.5 to 0 eV": 0.9, "−0.3 to 0 eV": 0.94, "0 to 0.3 eV": 0.67, "0 to 1.5 eV": 0.78}, "shares_at_the_fermi_level_percent": {"Zr 4d": 60, "Hf 5d": 26, "Bi 6p": 5, "Bi 6s": 1, "the rest": 8}, "states_at_the_fermi_level_per_eV_per_atom_of_its_element": {"Hf 5d": 1.08, "Zr 4d": 0.84, "Bi 6s": 0.021, "Bi 6p": 0.11}}, "structure": {"cell": {"a": 4.82, "b": 14.298, "c": 4.032}, "sites": [["Hf", "2a", 0, 0, 0], ["Zr", "2c", 0.5, 0, 0.5], ["Zr", "4j", 0, 0.1736, 0.5], ["Bi", "4i", 0, 0.3441, 0]], "relaxed_in": "r²SCAN", "starting_structure": "a calculated one from the Alexandria database"}, "ground_state": {"method": "r²SCAN", "program": "our DFT code", "energy_above_hull_meV_per_atom": 84, "magnetic_order": "none"}, "notes_on_the_results": {"notes": ["Within 1.5 eV of the Fermi level the density of states, per eV and atom and averaged over about 0.1 eV, is highest (1.30) at −0.65 eV. It stays above half of that from −1.23 to +0.03 eV. Within 1.5 eV of the Fermi level it is lowest (0.35) at −1.40 eV."]}, "run_times": {"this_property": ["Our DFT code, r²SCAN single point with density of states (6 atoms, 576 k-points, 3,600-point k-mesh for the density of states): 29 s on 16 vCPUs (AMD EPYC)."]}}